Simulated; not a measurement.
{"formula": "KLiUBr6", "space_group": "P-31c", "property": "magnetic ground state among collinear orders", "method": {"name": "r²SCAN+U (U = 1 eV on uranium)", "program": "dft", "known_error": "On oxides and halides of Ce and uranium we have tested it on only two measured magnets, which are too few to give its error."}, "notes": ["The moments are spins alone, and a site's is that within a sphere whose radius is about 0.4 of its atom's shortest bond.", "The values with spin–orbit coupling rest on a further run, with no atom moved and the spins started along c. All the others leave it out. A small change in an actinide's spin doesn't show that the coupling matters little.", "The moments on uranium are the spins alone, without the orbital moment, which opposes the spin and is usually as large or larger. The real moments on uranium, and their order, may be quite different, or they may vanish.", "In our tests on UO₂, CeO₂ and CeF₃, the gap in r²SCAN+U was about 1 to 3 eV too narrow (against the measured gaps in Chen and Kaltsoyannis, J. Phys. Chem. C 126, 11426, 2022; Lukens et al., Chemical Science, 2023; and Itoh et al., Journal of Luminescence, 2009).", "With spin–orbit coupling a gap in r²SCAN+U is usually too narrow, so it needn't be nearer the real one than the gap without."], "caution": "Some of these results are doubtful; see the notes after them.", "structure": {"cell": {"a": 7.138, "c": 14.47}, "sites": [["K", "2b", 0, 0, 0], ["Li", "2c", "1/3", "2/3", 0.25], ["U", "2d", "2/3", "1/3", 0.25], ["Br", "12i", -0.0019, 0.3646, 0.6386]], "relaxed_in": "r²SCAN+U (U = 1 eV on uranium)", "starting_structure": "a calculated one from the Alexandria database"}, "values": {"magnetic_order": "ferromagnetic", "kind_of_order_is_decided_in_this_method": false, "net_moment_μB_per_formula_unit": 2.0, "magnetisation_T": 0.073, "site_moments_μB": {"U": 1.97}, "with_spin_orbit": {"sizes_of_spin_moments_μB": {"U": 1.85}, "net_spin_moment_μB_per_formula_unit": 1.9}, "without_it_on_the_same_k_points": {"sizes_of_spin_moments_μB": {"U": 1.97}, "net_spin_moment_μB_per_formula_unit": 2.0}, "list_of_orders": [{"order": "parallel spins", "energy_meV_per_magnetic_atom": 0}, {"order": "spins opposed in none of the U–U pairs at 7.14 Å and half at 8.33 Å", "energy_meV_per_magnetic_atom": 0.0}, {"order": "spins opposed in none of the U–U pairs at 7.14 Å and all at 8.33 Å", "energy_meV_per_magnetic_atom": 0.0}, {"order": "spins opposed in 2/3 of the U–U pairs at 7.14 Å and half at 8.33 Å", "energy_meV_per_magnetic_atom": 0.1}]}, "ground_state": {"method": "r²SCAN+U", "program": "dft", "energy_above_hull_meV_per_atom": 10}, "notes_on_the_results": {"notes": ["By their coarse meshes of k-points, the list's energies can be several meV off.", "The magnetic order is undecided, since the lowest states are too close to rank with confidence. One of them has opposed spins and no net moment, and the values are for another. The spins lie 7.1 Å or more apart and hardly couple, so they would be paramagnetic at all but the lowest temperatures.", "This is the lowest state found from seven collinear starts. The list's distances and energies, per U, are from rougher runs with fewer k-points, on the structure relaxed from parallel spins. The list leaves out further states, from +0.1 up.", "The electrons with a U may settle in several states, and this is the lowest that a search found in this cell."]}}